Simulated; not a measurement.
{"formula": "Pb4La2O7", "space_group": "P-1", "property": "band gap under pressure", "method": {"name": "r²SCAN+rVV10, from cells of slightly less and more volume with the shape and atoms relaxed, at 0 K", "program": "dft", "known_error": "In our tests of r²SCAN on nine mostly stiff crystals without moments, the gap's dE/d ln V was on average 1.0 eV from the measured one and its dE/dP 7 meV per GPa, though a soft crystal's error per GPa can be many times that."}, "notes": ["Its molecules, chains or layers are only weakly bound to one another, so the modulus, and any slope per GPa, is rough.", "The slopes leave out spin–orbit coupling, which can change them.", "The remaining notes are on the crystal's structure and ground state.", "The gap in r²SCAN+rVV10 is typically 20 to 30% too narrow, by our tests."], "structure": {"cell": {"a": 7.681, "b": 7.69, "c": 10.159, "alpha": 72.51, "beta": 84.32, "gamma": 62.06}, "sites": [["Pb", "2i", 0.1349, 0.0562, 0.1614], ["Pb", "2i", 0.1709, 0.5573, 0.1882], ["Pb", "2i", 0.3155, 0.3972, 0.846], ["Pb", "2i", 0.351, 0.9262, 0.8129], ["La", "2i", 0.0016, 0.2623, 0.4675], ["La", "2i", 0.4898, 0.7623, 0.4658], ["O", "2i", 0.0372, 0.3507, 0.2051], ["O", "2i", 0.1334, 0.9408, 0.3862], ["O", "2i", 0.1436, 0.2431, 0.8048], ["O", "2i", 0.1873, 0.463, 0.4138], ["O", "2i", 0.3336, 0.0221, 0.5878], ["O", "2i", 0.3522, 0.5415, 0.6286], ["O", "2i", 0.454, 0.9278, 0.2037]], "relaxed_in": "r²SCAN+rVV10", "starting_structure": "a measured one from the Crystallography Open Database"}, "values": {"gap_slope_with_pressure_meV_per_GPa": -137, "gap_slope_with_log_volume_eV": 4.15, "least_direct_gap_slope_with_log_volume_eV": 3.06, "hydrostatic_bulk_modulus_GPa": 30.2}, "ground_state": {"method": "r²SCAN+rVV10", "program": "dft", "energy_above_hull_meV_per_atom": 0, "band_gap_eV": 2.62, "band_gap_with_spin_orbit_eV": 2.53, "magnetic_order": "none"}, "notes_on_the_results": {"notes": ["With 2% less and more volume (steps of 0.02 in ln V), and the shape and atoms relaxed, the pressure changes by +0.66 and −0.55 GPa, which is a bulk modulus of 30.2 GPa. Each 1% of volume changes a by 0.29%, b by 0.28% and c by 0.59%, and the angles too.", "The r²SCAN+rVV10 gap changes by −81 meV when squeezed and by +85 meV when stretched, so dE/d ln V is 4.15 eV and dE/dP is −137.2 meV per GPa.", "The least direct gap changes by −59 meV when squeezed and by +63 meV when stretched, so its dE/d ln V is 3.06 eV and its dE/dP is −101.1 meV per GPa."]}, "run_times": {"this_property": ["r²SCAN+rVV10 relaxation in a fixed cell, 11 runs (26 atoms, 90 k-points): from 37 s (3 steps) to 85 s (6 steps) on 16 vCPUs (AMD EPYC), summing to 12 min.", "r²SCAN+rVV10 single point with band energies, 3 runs (26 atoms, 18 k-points): from 20 s to 30 s (both of those: bands at 55 k-points) on 16 vCPUs (AMD EPYC), summing to 73 s.", "Together these used 3.4 vCPU-hours."]}}